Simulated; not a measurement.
{"material": "amorphous C₆₅Si₃₅ at 2.462 g/cm³", "nominal_atomic_percent": {"C": 65.0, "Si": 35.0}, "how_its_cells_were_made": "Learned potentials (NEPs) cooled 6 melts of about 100 atoms (starting temperature 3700 to 4200 K) at 8.1 to 140 K/ps, at the stated density. Of several coolings of each, the amorphous one of lowest energy was annealed by the learned potential PET-MAD. The amorphous ones were 2 from NEP89 and 1 from the NEP fitted to PBEsol. VASP, in r²SCAN+rVV10 without spin, then relaxed each glass's atoms at 0 K. Springs hindered gas molecules from forming while it was hot. The density is an input. So fast a quench leaves far more dangling bonds than a real film has, and the composition may really crystallise or unmix.", "cell": "Number 3 of 3. One cell's values scatter about the glass's.", "atoms_in_the_cell": {"C": 65, "Si": 35}, "structure": {"method": "A learned potential's quench, last relaxed in r²SCAN+rVV10 by our DFT code.", "cubic_cell_side_angstrom": 10.596, "positions_angstrom": {"C": [[9.82, 6.46, 1.78], [5.38, 7.71, 4.29], [5.69, 6.13, 8.88], [4.78, 7.98, 5.63], [5.26, 4.54, 0.34], [7.84, 2.05, 7.99], [0.55, 7.22, 1.74], [10.54, 5.31, 4.73], [8.97, 2.71, 8.47], [10.37, 3.62, 10.05], [1.67, 1.62, 3.65], [1.41, 6.47, 6.07], [2.28, 5.63, 3.59], [9.75, 2.41, 9.64], [9.1, 4.39, 6.66], [1.26, 5.78, 4.72], [5.45, 8.78, 10.15], [0.1, 0.88, 0.75], [0.24, 6.24, 6.88], [8.45, 9.11, 0.58], [8.16, 1.39, 0.53], [5.97, 0.06, 4.52], [9.61, 5.81, 9.81], [9.99, 5.41, 6.1], [7.62, 5.29, 3.59], [10.03, 4.58, 9.08], [6.31, 0.58, 5.74], [5.12, 4.9, 6.6], [8.79, 10.51, 3.24], [2.0, 8.88, 9.43], [5.41, 5.38, 7.69], [5.35, 1.33, 9.89], [6.59, 5.46, 2.5], [7.41, 2.55, 6.7], [0.41, 8.87, 9.15], [3.46, 7.55, 5.56], [9.77, 0.76, 3.71], [2.47, 7.26, 6.51], [4.48, 2.58, 2.02], [8.03, 5.64, 9.89], [10.29, 4.19, 0.77], [1.91, 1.21, 6.22], [7.2, 6.27, 9.04], [8.15, 3.57, 5.99], [9.39, 3.98, 7.97], [9.81, 10.17, 5.88], [5.66, 8.41, 6.75], [7.78, 8.31, 3.34], [6.67, 6.57, 1.59], [6.41, 1.98, 5.83], [3.08, 0.16, 1.09], [10.01, 5.53, 0.62], [3.53, 7.54, 1.78], [5.82, 2.72, 4.68], [3.75, 5.05, 3.8], [9.55, 1.47, 0.05], [1.2, 1.16, 4.96], [1.54, 0.32, 7.25], [4.8, 5.74, 10.13], [8.77, 9.34, 5.39], [5.97, 10.45, 1.96], [9.94, 3.52, 2.07], [8.52, 9.36, 4.01], [0.74, 8.51, 1.37], [10.46, 0.5, 4.94]], "Si": [[10.31, 7.14, 8.55], [8.14, 7.69, 8.29], [0.17, 1.79, 2.55], [2.46, 10.58, 8.78], [2.86, 5.54, 9.93], [4.9, 10.45, 0.44], [7.08, 4.69, 0.63], [7.11, 6.93, 4.4], [6.07, 9.22, 3.41], [7.26, 9.28, 9.71], [8.26, 7.62, 1.71], [5.41, 1.32, 3.29], [8.11, 2.92, 1.82], [3.2, 1.27, 2.7], [1.85, 1.24, 10.59], [7.6, 8.11, 6.24], [5.89, 10.19, 7.17], [4.56, 2.81, 0.14], [5.08, 7.26, 0.71], [2.62, 3.22, 9.39], [0.11, 9.94, 7.47], [3.72, 6.99, 3.75], [10.25, 9.54, 0.3], [7.12, 1.1, 9.5], [2.74, 7.48, 8.42], [4.46, 0.99, 8.28], [2.14, 6.19, 1.77], [4.8, 4.39, 2.31], [7.42, 3.6, 4.28], [3.16, 2.47, 6.87], [5.0, 7.88, 8.5], [2.47, 8.94, 0.9], [4.38, 3.93, 5.26], [9.58, 5.12, 3.17], [7.81, 10.54, 1.64]]}}, "density": {"method": "It's an input.", "g_per_cm3": 2.46}, "pressure": {"method": "The static pressure at that density, in r²SCAN+rVV10 by our DFT code.", "known_error": "It was within 1.5 GPa of VASP's in 19 films. It depends on the quench, and isn't a prediction of a deposited film's stress.", "gpa": -2.0}, "thermal_conductivity": {"method": "Calculated by the harmonic theory of Allen and Feldman, in r²SCAN+rVV10 without spin, by our plane-wave PAW DFT code. That relaxed the cell's atoms again at its volume, to 0.003 eV/Å, and found its force constants by perturbation theory, at 500 eV and the k-point (¼, ¼, ¼). They were interpolated to 4×4×4 wavevectors. The long-ranged forces of the Born charges are left out in this cell, where the filled and empty levels at that k-point, which may be a defect's, lie within 0.5 eV, and the levels there are smeared by 0.05 eV. A mode's diffusivity sums its couplings to the others by the heat flux, and we gave that sum's delta function a Gaussian's standard deviation of 1.9 meV, which is four spacings of the lower half of the modes. The modes have Bose–Einstein statistics, and the structure is frozen at every temperature. Anharmonicity, the long free paths of sound waves, any electrons' heat and a film's interfaces are left out.", "known_error": "It failed its check, and can read far too low. For 17 films of silicon nitride, silicon and carbon at room temperature, it gave a median 0.7 of the measured value, and 0.4 to 1.0 for eight in ten. It told them apart no better than one constant does. Hydrogenated silicon came out at a third of the measured value, and a bulk diamond-like carbon at under a tenth. Three carbon films read 0.8 to 1.5 at room temperature, and 0.4 to 0.9 at 100 K.", "cautions": ["Some of these results are doubtful; see the notes after them."], "at_300_k_w_per_m_k": 1.06, "along_x_y_and_z_at_300_k_w_per_m_k": [0.963, 0.961, 1.25], "by_temperature_w_per_m_k": {"100 K": 0.44, "150 K": 0.685, "200 K": 0.857, "250 K": 0.975, "300 K": 1.06, "400 K": 1.16, "500 K": 1.21, "600 K": 1.25}, "notes_on_the_results": {"cautions": ["In this cell, halving or doubling the Gaussian changes the value at 100 K by 15%."]}}, "notes_on_the_results": {"remarks": ["3 of the 6 melts ended with crystallites or stacked layers, and are left out."]}, "run_times": ["r²SCAN+rVV10 relaxation, perturbation theory and Allen–Feldman sums in our DFT code (100 atoms): 421 s on 16 vCPUs (AMD EPYC)."]}